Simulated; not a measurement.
{"formula": "Bi2Ge3S6", "space_group": "R3m", "property": "electric field gradients and quadrupole couplings", "method": {"name": "r²SCAN+rVV10", "program": "dft", "known_error": "In our tests on 74 crystals, 83 quadrupole couplings of various elements lay typically 10% from the measured ones, and within 25% four times in five, though small ones can be far off."}, "notes": ["The gradients are for atoms at rest. Vzz is the tensor's principal value of largest size. A coupling is the size of eQVzz/h, for the isotope's tabulated quadrupole moment Q (Stone, IAEA, INDC(NDS)-0833, 2021, and for Bi arXiv:2503.19488). A site's number counts its element's sites in the structure's order. The gradients are calculated with harder PAW data than usual, which can change the gradients at elements other than Bi by about a tenth.", "Spin–orbit coupling is left out, which can move the gradients at and beside Bi. In our tests it moved some heavy elements' by next to nothing, and Bi's in Bi₂Se₃ by over half."], "caution": "The crystal's structure or ground state is in some doubt; see the notes after the results.", "values": {"sites": {"Bi1": {"Vzz_1e21_V_per_m2": 9.04, "asymmetry": 0.0, "Vzz_axis": "along c", "isotope": "209Bi", "quadrupole_coupling_size_MHz": 92.2, "highest_NQR_line_MHz": 15.4}, "Bi2": {"Vzz_1e21_V_per_m2": 6.98, "asymmetry": 0.0, "Vzz_axis": "along c", "isotope": "209Bi", "quadrupole_coupling_size_MHz": 71.2, "highest_NQR_line_MHz": 11.9}, "Ge1": {"Vzz_1e21_V_per_m2": -3.49, "asymmetry": 0.0, "isotope": "73Ge", "quadrupole_coupling_size_MHz": 16.5, "highest_NQR_line_MHz": 2.76}, "Ge2": {"Vzz_1e21_V_per_m2": -3.44, "asymmetry": 0.0, "isotope": "73Ge", "quadrupole_coupling_size_MHz": 16.3, "highest_NQR_line_MHz": 2.72}, "Ge3": {"Vzz_1e21_V_per_m2": -3.15, "asymmetry": 0.0, "isotope": "73Ge", "quadrupole_coupling_size_MHz": 14.9, "highest_NQR_line_MHz": 2.48}, "S1": {"Vzz_1e21_V_per_m2": -4.59, "asymmetry": 0.0, "isotope": "33S", "quadrupole_coupling_size_MHz": 7.71, "highest_NQR_line_MHz": 3.85}, "S2": {"Vzz_1e21_V_per_m2": -6.59, "asymmetry": 0.0, "isotope": "33S", "quadrupole_coupling_size_MHz": 11.1, "highest_NQR_line_MHz": 5.53}, "S3": {"Vzz_1e21_V_per_m2": 1.46, "asymmetry": 0.0, "isotope": "33S", "quadrupole_coupling_size_MHz": 2.45, "highest_NQR_line_MHz": 1.22}, "S4": {"Vzz_1e21_V_per_m2": 6.16, "asymmetry": 0.0, "isotope": "33S", "quadrupole_coupling_size_MHz": 10.3, "highest_NQR_line_MHz": 5.17}, "S5": {"Vzz_1e21_V_per_m2": -5.05, "asymmetry": 0.0, "isotope": "33S", "quadrupole_coupling_size_MHz": 8.47, "highest_NQR_line_MHz": 4.24}, "S6": {"Vzz_1e21_V_per_m2": 0.62, "asymmetry": 0.0, "isotope": "33S", "quadrupole_coupling_size_MHz": 1.03, "highest_NQR_line_MHz": 0.516}}}, "structure": {"cell": {"a": 3.808, "c": 60.313}, "sites": [["Bi", "3a", 0, 0, 0], ["Bi", "3a", 0, 0, 0.2684], ["Ge", "3a", 0, 0, 0.4532], ["Ge", "3a", 0, 0, 0.5383], ["Ge", "3a", 0, 0, 0.7295], ["S", "3a", 0, 0, 0.0829], ["S", "3a", 0, 0, 0.1856], ["S", "3a", 0, 0, 0.3602], ["S", "3a", 0, 0, 0.6346], ["S", "3a", 0, 0, 0.806], ["S", "3a", 0, 0, 0.9087]], "relaxed_in": "r²SCAN+rVV10", "starting_structure": "a calculated one from the Alexandria database"}, "ground_state": {"method": "r²SCAN+rVV10", "program": "dft", "energy_above_hull_meV_per_atom": 130, "magnetic_order": "none"}, "notes_on_the_results": {"notes": ["By Löwdin's projections, Bi1's p orbital along the axis of Vzz holds 0.74 electrons, and the two across it 0.78 each on average; Bi2's p orbital along the axis of Vzz holds 0.75 electrons, and the two across it 0.78 each on average. These counts move charge from anions to cations, so they compare only between sites with like neighbours, and to about 0.03 electron. In our tests an imbalance of under 0.2 electron followed the gradient poorly.", "At Ge1, Ge2, Ge3, S1, S2, S3, S4, S5 and S6, a coarser mesh of k-points may change the gradient by up to a quarter, or by 0.04 × 10²¹ V/m² where it is small.", "The remaining notes are on the crystal's structure and ground state.", "Another structure of this formula, one built by analogy with a form of Pb₃Bi₂S₆, in space group C2/m, lies 41 meV per atom below the crystal.", "Spin–orbit coupling takes the ground state's density of states at the Fermi level from 0.16 to 0.21 per eV per atom."]}, "run_times": {"this_property": ["r²SCAN+rVV10 single point with electric field gradients, 2 runs (11 atoms, 800 eV cutoff): 35 s (338 k-points) and 63 s (968 k-points) on 16 vCPUs (AMD EPYC).", "r²SCAN+rVV10 single point (11 atoms, 338 k-points): 22 s on 16 vCPUs (AMD EPYC).", "Together these used 32 vCPU-minutes."]}}